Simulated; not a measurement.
{"formula": "Ho2Fe2Si2C", "space_group": "C2/m", "property": "Bader charges", "method": {"name": "r²SCAN, with Bader's analysis of the density", "program": "our DFT code", "known_error": "In our tests on ten compounds of lanthanides with 4f in the core, our DFT code's charge on the lanthanide was 0.03 to 0.08 e higher than VASP's, and no other element's differed by more."}, "notes": ["A Bader charge is not an oxidation state: in a salt it's usually smaller, and in an alloy it also counts how the atoms share the space.", "Our own script averages the atoms' charges, and gives any maximum of the density on a bond between two like atoms of a non-metal or metalloid to those atoms.", "Electrons between the atoms, as in an electride, count as an atom's unless the density has a maximum there.", "The remaining notes are on the crystal's structure and ground state.", "Ho is calculated as trivalent, with its 4f electrons held in the core, so their moment and levels are left out. Its PAW file is pslibrary's, regenerated with an added f projector that was set by agreement with VASP.", "r²SCAN can give a metal moments that are too large, or that the real one lacks, and can choose the wrong order."], "caution": "The crystal's structure or ground state is in some doubt; see the notes after the results.", "structure": {"cell": {"a": 10.629, "b": 3.913, "c": 6.749, "beta": 130.01}, "sites": [["Ho", "4i", 0.4415, 0, 0.7079], ["Fe", "4i", 0.2015, 0, 0.0987], ["Si", "4i", 0.158, 0, 0.7114], ["C", "2a", 0, 0, 0]], "relaxed_in": "r²SCAN", "starting_structure": "a calculated one from the Open Quantum Materials Database"}, "values": {"mean_charges_e": {"Ho": 1.63, "Fe": -0.15, "Si": -0.74, "C": -1.47}, "mean_basin_volumes_Å3": {"Ho": 15.3, "Fe": 13.2, "Si": 18.9, "C": 12.8}}, "ground_state": {"method": "r²SCAN", "program": "our DFT code", "energy_above_hull_meV_per_atom": 0, "magnetic_order_without_4f_moments": "antiferromagnetic"}, "notes_on_the_results": {"notes": ["The remaining notes are on the crystal's structure and ground state.", "In its magnetic order, a distortion shifts atoms by up to 0.01 Å, which is averaged out in the structure that is given."]}, "run_times": {"this_property": ["Our DFT code, r²SCAN single point with Bader charges (14 atoms, 576 k-points, spin-polarised): 1.8 min on 16 vCPUs (AMD EPYC)."]}}